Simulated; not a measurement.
{"formula": "CaIrGe", "space_group": "P2_1/c", "property": "plasma frequency and Fermi velocity", "method": {"name": "r²SCAN", "program": "The DFT code and BoltzTraP2 26.3.1", "known_error": "In our tests on 28 metals, its plasma frequencies missed the measured ones by 13% in the median and were mostly too high, most of all in the magnets Fe and FeSn, at 1.7 and 2.6 times the measured."}, "notes": ["BoltzTraP2 interpolated the bands from 1743 irreducible k-points. The sums over the Fermi surface are at 300 K, without spin–orbit coupling. The plasma frequency is Drude's, unscreened. All electrons are taken to have one mean free path λ, which isn't calculated. Correlations that make electrons heavier are left out."], "caution": "The crystal's structure or ground state is in some doubt; see the notes after the results.", "values": {"plasma_frequency_eV": 2.56, "rms_fermi_velocity_1e5_m_per_s": 4.01, "resistivity_times_mean_free_path_1e-16_ohm_m2": 32.1, "lowest_plasma_frequency_eV": 1.87, "highest_plasma_frequency_eV": 2.87, "resistivity_times_mean_free_path_along_best_axis_1e-16_ohm_m2": 26.8, "resistivity_times_mean_free_path_along_worst_axis_1e-16_ohm_m2": 52.7}, "structure": {"cell": {"a": 5.932, "b": 5.705, "c": 7.776, "beta": 114.71}, "sites": [["Ca", "4e", 0.2066, 0.1291, 0.3868], ["Ir", "4e", 0.3919, 0.6071, 0.3061], ["Ge", "4e", 0.2263, 0.6305, 0.5397]], "relaxed_in": "r²SCAN", "starting_structure": "a calculated one from the Alexandria database"}, "ground_state": {"method": "r²SCAN", "program": "dft", "energy_above_hull_meV_per_atom": 52, "magnetic_order": "none"}, "notes_on_the_results": {"notes": ["The plasma frequency is 2.87 eV along b, 2.80 at 10° from [10−1] and 1.87 at 6° from [101], with a root mean square of 2.56. On their own k-mesh, these sums have 0.31 states per eV and atom at the Fermi level.", "The resistivity times λ is 52.7 × 10⁻¹⁶ Ω m² at 6° from [101] and 26.8 across that direction, with a harmonic mean of 32.1.", "The remaining notes are on the crystal's structure and ground state.", "Another structure of this formula, one from Alexandria in space group P4/nmm, lies 28 meV per atom below the crystal."]}, "run_times": {"this_property": ["r²SCAN single point with band energies, 8 runs (12 atoms, 200 k-points): from 25 s (bands at 93 k-points) to 90 s (bands at 320 k-points) on 16 vCPUs (Intel Xeon), summing to 6.4 min.", "BoltzTraP2, band interpolation and Boltzmann transport, 4 runs (12 atoms, 5 bands): from 2 s (93 irreducible k-points) to 11 s (1,743 irreducible k-points) on 4 vCPUs (AMD EPYC), summing to 18 s.", "Together these used 1.7 vCPU-hours."]}}